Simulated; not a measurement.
{"subject": "Diffusion of one Sb adatom on Al(100)", "series": ["Adatoms on Al(100), in which the adatom changes", "Sb adatoms on metals' fcc (100) faces, in which the substrate's metal changes"], "substrate": "The cell has Al₈₀ and one adatom, in 11.28 × 11.28 Å at 90°, and is 23.5 Å high. It was cut from the fcc crystal (a = 3.990 Å in r²SCAN+rVV10), with close-packed rows along x, and its lowest 32 atoms are held. The clean slab was relaxed in each semilocal method, also from one random shake, which found nothing lower by over 0.02 eV. No other reconstruction was tried, whatever the real face does.", "method": {"r²SCAN+rVV10": "Plane-wave PAW in the DFT code, with a cutoff of 450 eV (the middle of a smooth one), 3 × 3 k-points centred on Γ, Gaussian smearing of 0.15 eV extrapolated to zero, and a dipole correction. Sites and saddles were run without spin, unless a test of each found a lower magnetic state. Each site and saddle is converged to 0.03 eV/Å on DFT's own forces, and each saddle's DFT curvature along its path is negative or nearly zero, unless a doubt says otherwise. Forces had an SCF tolerance of 1e-6 eV an atom, which is looser than the default. Each energy had the default, and the program's search for lower electronic states.", "PBEsol": "Converged in the same way at its own lattice constant (+0.6%), with a cutoff of 420 eV. Its points began at r²SCAN+rVV10's, and it had no search of its own for other sites or paths.", "RPBE": "Converged in the same way at its own lattice constant (+1.9%), with a cutoff of 420 eV. Its points began at r²SCAN+rVV10's, and it had no search of its own for other sites or paths.", "search": "The learned potential PET-MAD-S v1.6.0, corrected to this case's 8 r²SCAN+rVV10 points, proposed the structures. From 4 unlike places it found 1 site and traced 1 path between sites. Exchange with the surface's atoms isn't covered. Every energy here is DFT's, but which sites a saddle joins, and the stability of each point in other directions, rest on that corrected potential.", "left_out": "The energies have no zero-point or thermal part, and no spin–orbit coupling. The cell is neutral, and the surface has no defects but those named."}, "known_errors": ["Against 87 measured barriers on flat faces, mostly of metals, r²SCAN+rVV10's median error is 26% (0.08 eV), more often too high than too low, which misses our mark of 20%. Between cases that share an adatom or a substrate and differ by over 0.1 eV, it has the right order in 169 of 186 pairs, with a mean error of 47% of the mean difference. The measurements have errors too, and those of different laboratories sometimes differ severalfold. On the 67 that all three have, the median errors are 25% in r²SCAN+rVV10, 26% in PBEsol and 19% in RPBE.", "Against 26 measured adsorption energies of metal atoms, nearly all on metals, r²SCAN+rVV10's median error is 26% (0.53 eV; always guessing the measured median gives 15%), and it binds too strongly in 21. That misses our mark of 10%.", "A harder search from other starts, begun on another potential, was made for 24 random cases of this sort. It changed none of 31 barriers by over 0.03 eV, and 2 more had a value in only one of the searches. Rearranged structures are only met by chance, and it met one over 0.1 eV below the usual search's lowest in 1 of those cases. In one its lowest site was 1.6 eV (20%) higher.", "In 15 random cases on flat metals, two more layers with a finer k-mesh and more vacuum changed barriers by a mean of 0.01 eV (2% of their mean size) and at most 0.03 eV, and adsorption energies by a mean of 0.04 eV (1% or less of their mean size) and at most 0.14 eV. In 1 case the larger cell gave no barrier. In one more the two cells' lowest sites were unlike structures, 2.8 eV apart.", "In 11 random cases on flat metals, a wider cell changed barriers by a mean of 0.01 eV (3% of their mean size) and at most 0.07 eV, and adsorption energies by a mean of 0.04 eV (1% of their mean size) and at most 0.11 eV. In one more the two cells' lowest sites were unlike structures, 1.1 eV apart."], "meanings": "An adsorption energy is from the clean slab and the free atom, and is negative where the atom binds. A barrier for hopping is the highest saddle on the lowest route that was found from the adatom's lowest site to a copy of it, less that site's energy. A structure counts as rearranged, and not as a site, if an atom of the slab has left its place, or if the adatom lies over 2 Å below where it would touch the slab from above (by covalent radii).", "energies_eV": {"barrier for hopping, in the easiest direction": {"r²SCAN+rVV10": 0.758, "PBEsol": 0.684, "RPBE": 0.643}, "adsorption energy": {"r²SCAN+rVV10": -3.7, "PBEsol": -3.965, "RPBE": -3.216}}, "agreement_between_methods": ["The barrier for hopping spans 0.115 eV among these 3 methods, or 17% of their mean size.", "The adsorption energy spans 0.749 eV among these 3 methods, or 21% of their mean size.", "They agree on the sign of each energy that more than one of them gives."], "rates_per_second": {"about": "At 25, 100, 250 and 400 °C, for crossing one copy of that saddle from the site that its barrier counts from, by transition-state theory with no tunnelling or recrossing. Every method takes r²SCAN+rVV10's prefactors, which treat the adatom alone, on a held slab, as a quantum harmonic oscillator. The prefactors haven't been checked against measurements, and an error of 0.1 eV in a barrier changes a rate 49-fold at 25 °C and 5.6-fold at 400 °C.", "hopping, in the easiest direction": {"prefactor": "1.9e12, 1.9e12, 1.9e12, 1.9e12 (from vibrations of 2.4, 2.4 and 4.1 THz at the site, and 2.7 and 4.5 THz across the saddle)", "r²SCAN+rVV10": "2.9e-1, 1.1e2, 9.5e4, 4.0e6", "PBEsol": "5.2e0, 1.1e3, 4.9e5, 1.4e7", "RPBE": "2.6e1, 3.9e3, 1.2e6, 2.9e7", "fastest_over_slowest": "88, 36, 13, 7.3"}}, "routes_in_r²SCAN+rVV10": {"barrier for hopping, in the easiest direction": "Routes of this height span the whole plane. On the corrected potential one of them has 1 move, of 2.8 Å, and advances by (0.0, -2.8) Å."}, "sites_and_saddles_in_r²SCAN+rVV10": {"lowest site": {"place": "a fourfold hollow", "nearest_neighbours_A": "4 Al at 2.78", "height_over_the_clean_slab's_outermost_atom_A": 1.84, "most_displaced_atom_of_the_slab": "Al, by 0.08 Å", "adatom's_Bader_charge_e": -1.35, "adatom's_Hirshfeld_moment_muB": 0.0, "change_in_the_work_function_eV": 0.02, "atoms_around_the_adatom_A": "Sb 0.00 0.00 0.00; Al 1.47 -1.47 -1.85; Al -1.47 -1.47 -1.85; Al -1.47 1.47 -1.85; Al 1.47 1.47 -1.85; Al 0.00 0.00 -3.89"}, "saddle of the hop": {"energy_over_the_lowest_site_eV": 0.758, "place": "a bridge", "nearest_neighbours_A": "2 Al at 2.61", "height_over_the_clean_slab's_outermost_atom_A": 1.99, "most_displaced_atom_of_the_slab": "Al, by 0.17 Å", "adatom's_Hirshfeld_moment_muB": 0.0, "change_in_the_work_function_eV": 0.08, "adatom's_rough_share_of_the_motion_along_the_path": 0.91, "atoms_around_the_adatom_A": "Sb 0.00 0.00 0.00; Al -1.53 0.00 -2.11; Al 1.53 0.00 -2.11; Al 1.41 2.85 -1.97; Al -1.41 2.85 -1.97; Al -1.40 -2.85 -1.96; Al 1.41 -2.85 -1.97"}}, "clean_surface": {"work_function_eV": {"r²SCAN+rVV10": 4.42, "PBEsol": 4.35, "RPBE": 4.24}}, "free_atom": {"moment_muB": {"r²SCAN+rVV10": 3.0, "PBEsol": 3.0, "RPBE": 3.0}}, "run_times": ["r²SCAN+rVV10 relaxation of a bulk metal in the DFT code (1 atoms): 7 s on 8 vCPUs (AMD EPYC).", "r²SCAN+rVV10 relaxation of a clean slab (80 atoms): 103 s on 16 vCPUs (AMD EPYC).", "search for sites and paths on the learned potential PET-MAD-S v1.6.0 (81 atoms): 94 s on 8 vCPUs (Intel Xeon).", "r²SCAN+rVV10 single points that steer the search in the DFT code (81 atoms): 16 s on one H100.", "search for sites and paths on the learned potential PET-MAD-S v1.6.0, corrected to the DFT points so far, 2 runs (81 atoms): 195 to 215 s each on 8 vCPUs (AMD EPYC).", "r²SCAN+rVV10 points that settle a minimum, and its search for lower states, in the DFT code (81 atoms): 26 s on one H100.", "r²SCAN+rVV10 points that settle a saddle, and its search for lower states, in the DFT code (81 atoms): 40 s on one H100.", "r²SCAN+rVV10 single point of a clean slab, with the search for lower states, in the DFT code (80 atoms): 111 s on 16 vCPUs (AMD EPYC).", "r²SCAN+rVV10 states of a free atom in the DFT code (1 atoms): 40 s on 8 vCPUs (AMD EPYC).", "r²SCAN+rVV10 single points for the adatom's vibrations in the DFT code, 2 runs (81 atoms): 16 to 23 s each on one H100.", "PBEsol relaxation of a bulk metal in the DFT code (1 atoms): 5 s on 8 vCPUs (AMD EPYC).", "PBEsol relaxation of a clean slab, 2 runs (80 atoms): 9 to 56 s each on 16 vCPUs (AMD EPYC).", "PBEsol single point of a clean slab, with the search for lower states, in the DFT code (80 atoms): 77 s on 16 vCPUs (AMD EPYC).", "PBEsol states of a free atom in the DFT code (1 atoms): 12 s on 8 vCPUs (AMD EPYC).", "PBEsol points that settle a minimum, and its search for lower states, in the DFT code (81 atoms): 23 s on one H100.", "PBEsol points that settle a saddle, and its search for lower states, in the DFT code (81 atoms): 32 s on one H100.", "RPBE relaxation of a bulk metal in the DFT code (1 atoms): 6 s on 8 vCPUs (AMD EPYC).", "RPBE relaxation of a clean slab, 2 runs (80 atoms): 12 to 65 s each on 16 vCPUs (AMD EPYC).", "RPBE single point of a clean slab, with the search for lower states, in the DFT code (80 atoms): 87 s on 16 vCPUs (AMD EPYC).", "RPBE states of a free atom in the DFT code (1 atoms): 14 s on 8 vCPUs (AMD EPYC).", "RPBE points that settle a minimum, and its search for lower states, in the DFT code (81 atoms): 24 s on one H100.", "RPBE points that settle a saddle, and its search for lower states, in the DFT code (81 atoms): 24 s on one H100."]}